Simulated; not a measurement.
{"formula": "W2As3", "space_group": "C2/m", "property": "Bader charges", "method": {"name": "r²SCAN, with Bader's analysis of the density", "program": "our DFT code", "known_error": "In our tests on over 100 crystals, our DFT code's and VASP's mean charges of an element differed by 0.01 e in the median, and by about 0.3 e at most, in perchlorates, where our DFT code's match a calculation with all the electrons."}, "notes": ["A Bader charge is not an oxidation state: in a salt it's usually smaller, and in an alloy it also counts how the atoms share the space.", "Our own script averages the atoms' charges, and gives any maximum of the density on a bond between two like atoms of a non-metal or metalloid to those atoms.", "Electrons between the atoms, as in an electride, count as an atom's unless the density has a maximum there.", "The values leave out spin–orbit coupling."], "values": {"mean_charges_e": {"W": 0.78, "As": -0.52}, "mean_basin_volumes_Å3": {"W": 15.0, "As": 19.1}}, "structure": {"cell": {"a": 13.349, "b": 3.319, "c": 9.614, "beta": 124.84}, "sites": [["W", "4i", 0.1529, 0, 0.3726], ["W", "4i", 0.2522, 0, 0.1274], ["As", "4i", 0.0854, 0, 0.8136], ["As", "4i", 0.3752, 0, 0.4542], ["As", "4i", 0.3942, 0, 0.8688]], "relaxed_in": "r²SCAN", "starting_structure": "a calculated one from the Materials Project"}, "ground_state": {"method": "r²SCAN", "program": "our DFT code", "energy_above_hull_meV_per_atom": 0, "magnetic_order": "none"}, "run_times": {"this_property": ["Our DFT code, r²SCAN single point with Bader charges (10 atoms, 540 k-points): 17 s on 16 vCPUs (AMD EPYC)."]}}